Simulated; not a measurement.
{"subject": "Segregation of C in place of Si to the coincidence interface of Si-terminated CoSi2(111) with Ta-terminated WC-type TaN(0001)", "series": ["Guests in place of Si at the coincidence interface of Si-terminated CoSi2(111) with Ta-terminated WC-type TaN(0001), in which the guest changes", "C in place of Si at the interfaces of CoSi2 (fluorite), in which the other material or the faces that meet changes"], "method": "Plane-wave PAW r²SCAN, at a cutoff of 510 eV, with no spin–orbit coupling, zero-point energy or entropy. The periodic cell has 189 sites and one guest for every 0.86 nm² of the interface, 9.9 Å from its images. Its size is fixed, and its second interface, whose atoms are held, is 15.5 Å away across the CoSi2. The learned potential PET-MAD proposed forms at the interface from 78 starts. r²SCAN relaxed 7 of those forms, mostly the likeliest to be lowest. The perfect crystal, in a cell of 96 sites, was searched likewise. Throughout, the perfect crystal included, the guest replaces one Si atom. It may prefer another sort of site, which isn't compared here. A guest beside a vacancy wasn't tried, and a large one may lie lower there. Nor was it tried on the sites of the TaN or inside that, where it may lie lower. Relaxations ran to 0.015 eV/Å, looser than the program's default, on 4 k-points with a Gaussian smearing of 0.25 eV. Each energy is a single point on 24 k-points, at a smearing of 0.15 eV, with a search for lower electronic states, extrapolated to no smearing. In those the program solves a few k-points and interpolates to the rest, which isn't its default, and the search's trials take a coarser mesh. The other cells' meshes are about as dense. The other methods are such single points on r²SCAN's lowest structures, scaled to their own volume of CoSi2: PBEsol (480 eV, lengths × 0.9993) and RPBE (480 eV, lengths × 1.0144). Neighbours are an element's atoms up to 1.25 times as far as its nearest. A segregation energy is a form's energy less that of the guest's lowest form in the perfect crystal, so a negative one means that the interface binds it. Whether the guest would dissolve or precipitate isn't tested.", "known_errors": "In our tests on 6 cases at interfaces, twice the area moved the lowest segregation energy by 0.04 eV on average (8% of the mean size, and at most 0.11 eV), and the change in the work of separation by 0.07 eV on average (8% of the mean size, and at most 0.18 eV). Harder searches on other potentials found a form over 0.05 eV lower, in the bulk or at the interface, in none of 20 random cases, and on the faces in 4 of 20. None of those tests had a compound wire or SiO2. ", "lab_check": "Too few measurements could be compared to pass or fail our segregation energies at interfaces. Against the only one, a loosely measured enthalpy at Al's interface with Al₂O₃, r²SCAN bound the guest too weakly, by 57% of the measured size.", "clean_interface": {"method": "r²SCAN", "surface_cells_of_wire_and_partner": [7, 12], "angle_between_their_shortest_lattice_vectors_deg": 10.9, "wire_strain_percent": 0, "partner_principal_strains_percent": [-2.2, -2.2], "wire_thickness_A": 15.5, "partner_thickness_A": 11.0, "wire_atoms_in_a_full_layer": 21, "wire_atoms_added_at_the_interface": 0, "wires_outer_layers": [{"atoms": 21, "spacing_from_the_partners_first_layer_A": 2.78}], "pairs_across_the_interface": {"Co-N": {"shortest_A": 3.96}, "Co-Ta": {"shortest_A": 2.75, "within_3.55_A": {"pairs_per_nm2": 21.0, "mean_A": 3.06}}, "Si-N": {"shortest_A": 3.57}, "Si-Ta": {"shortest_A": 2.42, "within_3.37_A": {"pairs_per_nm2": 25.7, "mean_A": 2.79}}}, "a_layer_of_the_wire": "It has 3 planes, over which its values are means. The outermost plane is 2.15 Å from the partner's first layer.", "work_of_separation_J_m2": 3.88, "work_of_parting_one_layer_within_the_wire_J_m2": 2.96, "found_by": "learned potentials' searches over translations and the number of the wire's formula units, with the lowest forms relaxed in r²SCAN. The orientation and termination were chosen, and the interface was kept sharp."}, "in_the_perfect_crystal": [{"form": "in place of Si", "r²SCAN": {"site_without_the_guest": {"neighbours": "4 Co at a mean 2.30 Å and 6 Si at a mean 2.66 Å", "Voronoi_volume_A3": 13.5}, "guest_off_that_site_A": 0.5, "guest_to_neighbours_A": {"Co": [1.9, 1.95, 1.96, 1.96], "Si": [2.38, 2.38, 2.39]}, "guest_Voronoi_volume_A3": 10.0, "largest_move_of_the_host_A": 0.6, "guest_Bader_charge_e": -0.94}}], "at_the_interface": [{"form": "in place of Si, 0.5 Å from the plane", "such_places_per_nm2": 1.17, "r²SCAN": {"site_without_the_guest": {"neighbours": "3 Co at a mean 2.23 Å, 3 Si at a mean 2.53 Å and 1 Ta at a mean 2.42 Å", "Voronoi_volume_A3": 13.6}, "guest_off_that_site_A": 1.29, "guest_to_neighbours_A": {"Co": [1.97, 2.11], "Si": [2.07], "Ta": [2.08, 2.27, 2.36]}, "guest_Voronoi_volume_A3": 10.6, "largest_move_of_the_host_A": 0.42, "guest_Bader_charge_e": -1.61, "segregation_energy_eV": -2.5}}, {"form": "in place of Si, 0.4 Å from the plane", "such_places_per_nm2": 1.17, "r²SCAN": {"site_without_the_guest": {"neighbours": "3 Co at a mean 2.23 Å, 3 Si at a mean 2.59 Å and 3 Ta at a mean 2.76 Å", "Voronoi_volume_A3": 13.0}, "guest_off_that_site_A": 1.07, "guest_to_neighbours_A": {"Si": [2.02], "Co": [2.03, 2.11], "Ta": [2.11, 2.2, 2.32]}, "guest_Voronoi_volume_A3": 10.7, "largest_move_of_the_host_A": 0.58, "guest_Bader_charge_e": -1.67, "segregation_energy_eV": -1.96}}, {"form": "in place of Si, 0.4 Å from the plane", "such_places_per_nm2": 1.17, "r²SCAN": {"site_without_the_guest": {"neighbours": "3 Co at a mean 2.28 Å, 3 Si at a mean 2.62 Å and 3 Ta at a mean 2.72 Å", "Voronoi_volume_A3": 13.7}, "guest_off_that_site_A": 0.74, "guest_to_neighbours_A": {"Co": [1.96, 2.11], "Ta": [2.1, 2.22, 2.33], "Si": [2.13]}, "guest_Voronoi_volume_A3": 10.6, "largest_move_of_the_host_A": 0.86, "guest_Bader_charge_e": -1.58, "segregation_energy_eV": -1.91}}, {"form": "in place of Si, 0.5 Å from the plane", "such_places_per_nm2": 1.17, "r²SCAN": {"site_without_the_guest": {"neighbours": "3 Co at a mean 2.21 Å, 3 Si at a mean 2.57 Å and 3 Ta at a mean 2.73 Å", "Voronoi_volume_A3": 12.9}, "guest_off_that_site_A": 0.75, "guest_to_neighbours_A": {"Co": [1.86, 1.93, 1.94], "Ta": [2.25, 2.26, 2.27]}, "guest_Voronoi_volume_A3": 8.9, "largest_move_of_the_host_A": 1.01, "guest_Bader_charge_e": -1.46, "segregation_energy_eV": -1.83}}, {"form": "in place of Si, 1.0 Å from the plane (the roomiest site)", "such_places_per_nm2": 1.17, "r²SCAN": {"site_without_the_guest": {"neighbours": "3 Co at a mean 2.28 Å, 3 Si at a mean 2.64 Å and 3 Ta at a mean 2.70 Å", "Voronoi_volume_A3": 14.0}, "guest_off_that_site_A": 0.58, "guest_to_neighbours_A": {"Co": [1.91, 2.07, 2.1], "Ta": [2.25, 2.27, 2.29]}, "guest_Voronoi_volume_A3": 10.4, "largest_move_of_the_host_A": 0.98, "guest_Bader_charge_e": -1.35, "segregation_energy_eV": -1.71}}, {"form": "in place of Si, 0.5 Å from the plane (the tightest site)", "such_places_per_nm2": 1.17, "r²SCAN": {"site_without_the_guest": {"neighbours": "3 Co at a mean 2.20 Å, 3 Si at a mean 2.57 Å and 3 Ta at a mean 2.72 Å", "Voronoi_volume_A3": 12.6}, "guest_off_that_site_A": 0.72, "guest_to_neighbours_A": {"Co": [1.86, 1.93, 1.93], "Ta": [2.23, 2.24, 2.28]}, "guest_Voronoi_volume_A3": 8.8, "largest_move_of_the_host_A": 0.94, "guest_Bader_charge_e": -1.47, "segregation_energy_eV": -1.67}}], "lowest_form": {"segregation_energy_eV": {"r²SCAN": -2.5, "PBEsol": -2.33, "RPBE": -2.2}, "agreement": "The methods agree on the sign. In r²SCAN, PBEsol and RPBE the interface binds the guest. They span 0.30 eV, or 12% of the largest."}, "cohesion": {"method": "The cell is parted between its two materials by 13 Å of vacuum, with a dipole correction, and relaxed. The change in the work of separation is the guest's energy on the faces less that in its lowest form at the interface (Rice and Wang's measure), so a positive one strengthens it and a negative one embrittles it. This is ideal brittle parting, with no plasticity, and it matters only as far as the guest gathers there. r²SCAN relaxed 8 of the potential's forms on the faces. The two materials stay joined at the cell's second interface.", "lab_check": "This sort missed its lab check, of the sign of a guest's effect on adhesion. With the guest in the lowest form that counted on either face, r²SCAN (in some cases r²SCAN+rVV10) had the right sign in 12 of 13 cases where it lowers a measured adhesion, and in 6 of 11 where it raises one (3 of 11 before we found values on oxides' faces unsound, and stopped counting them). With the guest kept on the wire's face those were 9 of 13 and 9 of 11. Most of the measurements are loose, and a bare face can be far more reactive than a real one.", "with_the_guest_on_the_face_of_the_wire": {"form": "in place of Si, 0.4 Å beneath the outermost plane of the face of CoSi2, though open to the vacuum", "r²SCAN": {"site_without_the_guest": {"neighbours": "3 Co at a mean 2.27 Å and 3 Si at a mean 2.59 Å"}, "guest_off_that_site_A": 0.53, "guest_to_neighbours_A": {"Co": [1.84, 1.92, 1.94], "Si": [2.23, 2.27]}, "largest_move_of_the_host_A": 0.48, "guest_Bader_charge_e": -0.98, "change_in_work_function_eV": -0.03, "segregation_energy_eV": -0.85}, "change_in_work_of_separation_eV_per_guest": {"r²SCAN": 1.65, "PBEsol": 1.6, "RPBE": 1.42}, "at_this_coverage": {"r²SCAN": {"J_m2": 0.31, "percent_of_the_clean_work": 8.0}}, "agreement": "The methods agree on the sign. In r²SCAN, PBEsol and RPBE it raises the work of this parting, which isn't the easiest. They span 0.23 eV, or 14% of the largest."}, "with_the_guest_on_the_face_of_the_other_material": {"form": "1.3 Å beyond the outermost plane of the face of TaN, with one Si site left empty on the other face", "r²SCAN": {"site_without_the_guest": {"neighbours": "3 Co at a mean 2.27 Å and 3 Si at a mean 2.59 Å"}, "guest_to_neighbours_A": {"Ta": [2.06, 2.06, 2.06], "N": [2.75]}, "largest_move_of_the_host_A": 0.07, "guest_Bader_charge_e": -1.44, "change_in_work_function_eV": 0.05, "segregation_energy_eV": -1.95}, "change_in_work_of_separation_eV_per_guest": {"r²SCAN": 0.55, "PBEsol": 0.88, "RPBE": 0.25}, "at_this_coverage": {"r²SCAN": {"J_m2": 0.1, "percent_of_the_clean_work": 2.7}}, "agreement": "The methods agree on the sign. In r²SCAN, PBEsol and RPBE it raises the work of separation of the interface. They span 0.63 eV, or 72% of the largest."}, "notes_on_the_results": {"doubts": ["The clean CoSi2 parts more easily within itself, so this isn't where the joint would break, and its own atoms may also gain by staying on the other face."]}}, "structure": {"about": "The lowest form at the interface, relaxed in r²SCAN, in Å, from the guest outwards. The interface is normal to z.", "cell": [[9.396, 3.255, 0.0], [-7.517, 6.51, 0.0], [-0.164, 0.915, 26.537]], "atoms": "C 0.00 0.00 0.00; Co 1.68 -0.22 -1.01; Si -0.13 0.87 -1.87; Ta -0.23 -1.44 1.47; Co -1.95 -0.20 -0.78; Ta -1.09 1.30 1.51; Ta 1.65 0.71 1.53; Si 1.86 2.11 -0.60; N 0.10 0.21 3.00; Si -2.12 2.04 -0.67; Co -0.17 3.02 -1.10; Ta -2.98 -0.82 1.64; Si 1.71 -2.36 -1.96; Si -1.94 -2.30 -1.86; Co -0.11 -3.40 -0.97; Ta 2.57 -1.98 1.52; Si 1.75 -0.21 -3.43; Ta 0.72 3.48 1.50; Si 3.67 -1.19 -0.62; Si -1.96 -0.18 -3.37; N -1.77 -1.93 3.05; N 1.03 -2.50 3.03; N -2.70 0.79 3.02; N 2.92 -0.33 2.99; Si 3.62 0.85 -2.00; N -0.84 2.96 2.94; Co -0.12 0.89 -4.18; N 1.98 2.39 2.96; Si -4.06 -1.27 -0.56; Ta -2.09 -3.51 1.55; Si -3.85 0.89 -1.98; Ta 0.67 -4.11 1.59; Ta -3.96 1.87 1.48; Si -0.12 3.08 -3.48; Ta -0.21 -1.40 4.45; Ta 4.50 0.25 1.51; Ta -1.15 1.32 4.44; Ta 1.67 0.77 4.45; Si -0.13 -3.40 -3.41; Co -3.92 3.14 -1.02; Co 1.77 -2.35 -4.23; Si -0.11 -1.27 -5.01; Co -2.00 -2.32 -4.18; Ta -3.04 -0.85 4.46; Ta 2.60 -1.94 4.43; N -0.87 -4.66 3.01; N -4.60 -1.39 2.99; Co 3.64 0.87 -4.25; Co 5.58 -0.23 -1.01; Ta 0.72 3.48 4.43; Si 1.75 1.99 -5.02; N 3.86 -3.03 2.93; Si -1.95 2.01 -5.03; Co -3.81 0.93 -4.23; N 0.10 0.23 5.91; Co -5.76 -0.19 -1.48; Ta -5.84 -0.30 1.44; Si -5.72 1.84 -0.57; Si 3.63 -3.42 -3.45; Ta -2.10 -3.57 4.44; Ta 5.43 -2.46 1.31; Ta 0.72 -4.12 4.45; Ta -3.97 1.86 4.43; Ta 4.47 0.22 4.43; Si 5.51 -2.33 -1.99; Si 3.64 -1.28 -5.04; N -5.53 1.31 2.97; N -1.78 -1.95 5.90; Si -3.86 -1.26 -5.03; N 1.04 -2.49 5.90; N 5.72 -0.85 2.95; Si 5.55 -0.16 -3.43; N -2.72 0.78 5.90; Si -0.10 0.91 -6.52; N 2.91 -0.32 5.90; N -0.85 2.94 5.88; N 1.97 2.39 5.90; Si -5.75 -0.17 -3.68; Si 1.79 -2.34 -6.55; Si -1.98 -2.33 -6.53; Co 5.52 -2.33 -4.25; Ta -5.86 -0.32 4.43; Ta 5.42 -2.48 4.39; Co -0.09 -1.25 -7.32; Ta -0.21 -1.40 7.36; Ta -1.16 1.31 7.36; Si 3.65 0.92 -6.57; Si 7.45 -1.40 -0.63; N -4.61 -1.40 5.89; Ta 1.66 0.77 7.41; Si -3.84 0.92 -6.56; N -3.66 3.48 5.88; Co 1.77 2.01 -7.32; Co -1.96 2.01 -7.33; Si -5.74 2.00 -5.04; Si -7.64 0.95 -2.02; Ta -3.04 -0.86 7.34; Ta 2.60 -1.94 7.36; Ta 0.71 3.47 7.35; N -5.54 1.30 5.89; N 5.72 -0.86 5.87; Co 3.66 -1.25 -7.34; Si 1.78 -0.16 -8.12; Si -1.97 -0.17 -8.10; Co -3.86 -1.25 -7.33; Ta -2.10 -3.58 7.33; Ta -3.98 1.85 7.36; Ta 4.47 0.23 7.35; Ta -2.11 4.02 7.32; Si -0.09 3.11 -8.13; Si -0.09 -3.42 -8.12; Co -7.66 0.94 -4.27; N 0.10 0.22 8.86; Si 5.54 -2.33 -6.56; Si 7.38 -1.22 -5.03; N -1.77 -1.95 8.76; N 1.05 -2.51 8.79; N -2.72 0.78 8.81; N -0.88 2.93 8.78; N 2.91 -0.31 8.85; N 1.96 2.39 8.85; Ta -5.86 -0.32 7.36; Co -5.72 2.00 -7.34; Si 3.68 -3.42 -8.11; Si -0.06 -1.26 -9.62; Si 5.54 -0.16 -8.13; Si -5.74 -0.17 -8.11; Si 1.77 2.01 -9.62; N -4.60 -1.38 8.79; Si -1.95 2.02 -9.63; Si -7.62 0.93 -6.58; N -3.68 3.48 8.80; Ta -6.80 2.39 7.34; Ta -0.22 -1.45 10.27; Si 3.68 -1.21 -9.64; N -8.37 1.84 5.89; Si -3.84 -1.24 -9.63; Ta -1.14 1.35 10.30; N -5.54 1.29 8.80; N 5.72 -0.85 8.75; Co 7.42 -1.23 -7.34; Co -1.92 -0.17 -10.41; Co 1.80 -0.15 -10.45; Ta 1.66 0.76 10.51; Ta -2.96 -0.86 10.21; Ta 2.55 -1.95 10.29; Ta 0.68 3.49 10.25; Co -0.08 3.11 -10.46; Co -0.08 -3.41 -10.45; Ta -2.15 4.08 10.20; Ta 4.51 0.25 10.26; Ta -3.98 1.85 10.35; Si -0.07 0.94 -11.22; Ta 3.56 2.89 10.29; Si -5.72 2.02 -9.63; Co 3.68 -3.37 -10.42; Si 1.80 -2.32 -11.22; Si -1.94 -2.32 -11.23; Si -3.84 0.93 -11.02; Si 3.68 0.93 -11.22; Co 5.57 -0.15 -10.46; Co -5.75 -0.17 -10.42; Si 7.44 -1.23 -9.64; N -8.38 1.83 8.76; Si -0.26 -0.18 12.42; Ta -6.84 2.32 10.21; Ta 7.29 -0.32 10.26; Si 5.56 -2.31 -11.23; Si -1.92 -0.14 -12.68; Si 1.82 -0.14 -12.72; Si 1.78 2.91 12.41; Si 3.44 -0.40 12.42; Si -2.22 2.82 12.39; Co -0.18 1.93 12.88; Si -4.03 -0.15 12.39; Co 1.56 -1.39 12.88; Co -2.10 -1.40 12.83; Si -0.09 3.08 -12.72; Si -0.02 -3.40 -12.72; Co 3.57 1.78 12.88; Si -7.60 0.93 -11.23; Si 3.68 -3.37 -12.69; Co -3.82 0.94 -13.22; Si 5.56 -0.10 -12.72; Si -5.72 -0.16 -12.69; Si -5.71 2.90 12.39; Co 5.41 -1.39 12.81; Si 7.29 -0.31 12.72; Co -7.76 1.85 12.81"}, "run_times": ["relaxations with the learned potential PET-MAD, which propose the guest's sites, 3 runs (96 to 189 atoms): 161 to 847 s each on 16 vCPUs (AMD EPYC, Intel Xeon).", "r²SCAN relaxation, 22 runs (96 to 189 atoms): 70 to 2,365 s each on 8 vCPUs (AMD EPYC, Intel Xeon).", "r²SCAN single point, with a search for lower electronic states, in the DFT code, 2 runs (96 atoms): 477 to 619 s each on 8 vCPUs (AMD EPYC).", "PBEsol stresses of the perfect crystal, for its lattice, in the DFT code (3 atoms): 6 s on 16 vCPUs (AMD EPYC).", "PBEsol single point, with a search for lower electronic states, in the DFT code, 2 runs (96 atoms): 275 to 382 s each on 8 vCPUs (AMD EPYC, Intel Xeon).", "RPBE stresses of the perfect crystal, for its lattice, in the DFT code (3 atoms): 6 s on 16 vCPUs (AMD EPYC).", "RPBE single point, with a search for lower electronic states, in the DFT code, 2 runs (96 atoms): 225 to 265 s each on 8 vCPUs (AMD EPYC, Intel Xeon).", "r²SCAN single point, with a search for lower electronic states, in the DFT code, 2 runs (189 atoms): 69 to 684 s each on one H200.", "r²SCAN single point, with a search for lower electronic states, in the DFT code, 8 runs (189 atoms): 70 to 638 s each on one H100.", "PBEsol single point, with a search for lower electronic states, in the DFT code, 3 runs (189 atoms): 30 to 54 s each on one H100.", "PBEsol single point, with a search for lower electronic states, in the DFT code, 2 runs (189 atoms): 41 to 43 s each on one H200.", "RPBE single point, with a search for lower electronic states, in the DFT code, 3 runs (189 atoms): 37 to 68 s each on one H100.", "RPBE single point, with a search for lower electronic states, in the DFT code, 2 runs (189 atoms): 30 to 46 s each on one H200.", "r²SCAN relaxation (189 atoms): 21 s on one H200.", "r²SCAN relaxation, 15 runs (189 atoms): 17 to 46 s each on one H100."]}